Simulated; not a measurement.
{"formula": "Sc2MgPd4Sn", "space_group": "R-3m", "property": "orbital make-up of the electronic states", "method": {"name": "r²SCAN, with Löwdin's projections of the states", "program": "our DFT code", "known_error": "In our tests on 61 crystals, our DFT code and VASP agreed within 0.05 eV on a centre and 1 point on a share nine times in ten, but another choice of orbitals often changes a share by 10 to 60% of itself, and typically moves a centre by 0.1 eV, or by 0.3 for an early metal's d and 0.7 for a metal's p."}, "notes": ["Our DFT code projects the states on free atoms' orbitals, made orthogonal by Löwdin's method, and our own script averages over energy, so counts and shares are approximate.", "A shell's centre is the mean energy of the middle 80% of its filled states, over all its element's atoms, and its marks are the means around their 10% and 90% points. Its count includes its share of the bonds, so a formally empty shell has one too.", "Energies are from the Fermi level, and states are counted down to −12 eV, or −17 for Sc 3d, Sn 5s and Sn 5p. A shell may have gaps between its marks, so its centre is a mean and needn't be a level. Weight in a distant band can pull a mark far out, and the centre too.", "Densities of states are of both spins, and are converged to about 5%, except beside narrow peaks and in dips. Those at the Fermi level are averaged over about 0.1 eV, so beside a steep edge they take in its tail.", "The rest of the states lies in shells that aren't named, such as most elements' outer s, or in no orbital, as between the atoms. Most metals' empty p shells aren't projected on, so their neighbours' counts and shares take in part of that weight.", "The d shell of Sc is wide enough to take in part of the neighbours' states, so its weight in the filled states and at the Fermi level can be too high.", "These states are calculated without spin–orbit coupling, which would split Sn 5p."], "values": {"filled_shells": {"Sc 3d": {"electrons_per_atom": 1.8, "centre_eV": -2.58, "lower_mark_eV": -5.0, "upper_mark_eV": -0.3}, "Pd 4d": {"electrons_per_atom": 9.4, "centre_eV": -3.47, "lower_mark_eV": -4.6, "upper_mark_eV": -2.2}, "Sn 5s": {"electrons_per_atom": 1.4, "centre_eV": -8.05, "lower_mark_eV": -9.4, "upper_mark_eV": -2.2}, "Sn 5p": {"electrons_per_atom": 3.2, "centre_eV": -3.27, "lower_mark_eV": -5.6, "upper_mark_eV": -0.5}}, "states_at_the_fermi_level_per_eV_per_atom": 0.37, "mean_states_per_eV_per_atom_in_ranges_from_the_fermi_level": {"−1.5 to 0 eV": 0.44, "−0.3 to 0 eV": 0.41, "0 to 0.3 eV": 0.37, "0 to 1.5 eV": 0.45}, "shares_at_the_fermi_level_percent": {"Sc 3d": 40, "Pd 4d": 21, "Sn 5p": 11, "Sn 5s": 1, "the rest": 28}, "states_at_the_fermi_level_per_eV_per_atom_of_its_element": {"Sc 3d": 0.58, "Pd 4d": 0.15, "Sn 5s": 0.035, "Sn 5p": 0.32}}, "structure": {"cell": {"a": 4.583, "c": 22.628}, "sites": [["Sc", "6c", 0, 0, 0.25], ["Mg", "3a", 0, 0, 0], ["Pd", "6c", 0, 0, 0.1226], ["Pd", "6c", 0, 0, 0.3728], ["Sn", "3b", 0, 0, 0.5]], "relaxed_in": "r²SCAN", "starting_structure": "a calculated one from the Alexandria database"}, "ground_state": {"method": "r²SCAN", "program": "our DFT code", "energy_above_hull_meV_per_atom": 0, "magnetic_order": "none"}, "notes_on_the_results": {"notes": ["Within 1.5 eV of the Fermi level the density of states, per eV and atom and averaged over about 0.1 eV, is highest (0.77) at −0.85 eV. It stays above half of that from −1.03 to −0.08 eV. Within 1.5 eV of the Fermi level it is lowest (0.20) at −1.15 eV."]}, "run_times": {"this_property": ["Our DFT code, r²SCAN single point with density of states (8 atoms, 9×9×9 k-mesh, 17×17×17 k-mesh for the density of states): 24 s on 16 vCPUs (AMD EPYC)."]}}